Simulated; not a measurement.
{"material": "amorphous InGaZnO₄", "defect": "Mn in place of Ga", "method": "These results are calculated by density functional theory, in the hybrid HSE06 unless a key names another functional. The film is modelled by 6 periodic cells, with no surface, which were chosen from 8 for a low energy and a wide gap. First the learned potential PET-MAD-S 1.6 quenched them from the melt at about 60 K/ps, with springs to keep hot anions from pairing. r²SCAN then aged each by keeping whichever of over 100 local disturbances lowered it, and r²SCAN+rVV10 relaxed it to zero stress. Plain r²SCAN then relaxed its atoms once more. Each site is a random Ga atom of a cell. The film only relaxes about the defect, and isn't melted or annealed with it, so an impurity that was there during growth may be bonded otherwise. Our plane-wave PAW DFT code relaxed each charge at fixed volume and spin, first in r²SCAN (500 eV) from distorted starts and from the neighbouring charges' structures, and then in HSE06 (450 eV) from the best of those, at the k-point (¼, ¼, ¼), with Γ too for the band edges. Spin–orbit coupling and zero-point motion are left out. Charged cells have Kumagai and Oba's correction, and vertical levels that of Gake et al., both in our own code, with the film's dielectric constants from perturbation theory in r²SCAN, at Γ in one to three of its cells.", "known_error": "In our tests, mostly on vacancies, H and main-group guests in oxides and nitrides, a site's thermodynamic level in HSE06 moved by 0.05 eV in VASP at the same structures (root mean square), by 0.2 in a cell four times as large, and by 0.2 with 60% more starts, which moved a mean of six sites by 0.1. Most hardly moved, and a few by 1 eV or more. Those starts moved HSE06's vertical levels by 0.4 eV, and formation energies in both HSE06 and r²SCAN by 0.2, apart from two sites in Si₃N₄. Where we compared them, HSE06's gaps of such cells lay from about 1.5 eV under measured ones (SiO₂ and AlN) to about 1 over (Nb₂O₅), so whether a level near an edge is in a real film's gap isn't settled.", "check_against_measurements": "In HSE06, eleven vertical levels in amorphous oxides were 0.9 eV from measured absorption, photoemission and detrapping energies (root mean square), which misses our bar of 0.6, though an absorption also has the attraction that these leave out. The error in a change was 1.2 eV, against 2.1 for predicting none. HSE06's thermodynamic levels in two silicate glasses failed against redox potentials in melts: under 80% of pairs were in order, and changes were worse than predicting none. A melt compensates each charge and these cells don't, and the errors follow the defect's charge, by about 1 eV for each unit.", "definitions": "A level is the Fermi level at which two relaxed charges are equal in energy, whatever barrier lies between them. A vertical level keeps the atoms of its first charge, and has no attraction between electron and hole. Each method's edges are its own highest filled and lowest empty levels of the same cell with nothing added. They can be tail states, and they and the film's own traps can lie on the miscoordinated atoms that a fast quench leaves. U is the level at which a charge gains an electron less that at which it loses one. It is given only at sites where every carrier is on or beside the defect, and the spin on the Mn changes in both steps with no bond between anions made or broken, so its mean needn't be the difference of the mean levels. A carrier counts as spread if under about half of it lies in a sphere of 15 atoms' volume. So small a cell can't hold a shallow, hydrogen-like state. A state with no unpaired electron is spin-restricted. Each method has its own state of each charge, which is the lowest that it found, except that one with a spread carrier has to be 0.7 eV lower to count, and one with a carrier trapped elsewhere 0.5 eV. Charges that weren't tried can be lower, as the film itself can trap further carriers. A bond is any contact within 0.45 Å of the covalent radii's sum that no third atom bridges at over 80°. Formation energies have the Fermi level at the method's own valence edge, and exchange atoms with δ-Mn and α-Ga. They leave out what the glass itself gained, where undoing the defect shows a gain. If the Mn held all the change, its formal valence would be the charge plus 3. An atom's spin or share is that in its Voronoi cell.", "charges_tried": ["+2", "+1", "0", "−1"], "site": "6 of 6", "place_angstrom": [4.9, 6.99, 5.09], "bonds_of_the_Ga_that_was_there_in_r2scan": "O at 1.83, O at 1.84, O at 1.85, O at 1.85 Å", "the_host_cells_atoms_by_number_of_bonds_in_r2scan": {"Ga": {"4": 10, "5": 4, "6": 1}, "In": {"5": 8, "6": 7}, "O": {"3": 29, "4": 31}, "Zn": {"3": 1, "4": 10, "5": 4}}, "structure_before_relaxing_made_from_the_r2scan_host": {"lattice_angstrom": [[10.852, 0.009, 0.116], [0.005, 11.096, 0.023], [0.115, 0.02, 10.898]], "positions_angstrom": {"Ga1": [1.98, 8.16, 0.97], "Ga2": [5.51, 4.21, 3.62], "Ga3": [10.78, 1.68, 2.45], "Ga4": [3.16, 4.22, 8.77], "Ga5": [2.85, 0.72, 4.8], "Ga6": [7.01, 8.14, 6.9], "Ga7": [9.15, 3.21, 10.74], "Ga8": [-0.01, 5.17, 2.72], "Ga9": [3.76, 7.09, 9.47], "Ga10": [5.55, 5.18, 7.57], "Ga11": [4.86, 7.73, 2.02], "Ga12": [1.64, 10.48, 9.37], "Ga13": [3.97, 1.52, 7.95], "Ga14": [0.06, 2.41, 5.04], "In15": [0.74, 5.44, 10.12], "In16": [9.33, 0.13, 10.84], "In17": [3.83, 9.48, 6.91], "In18": [6.89, 8.58, 10.39], "In19": [1.81, 6.89, 6.87], "In20": [9.7, 8.4, 8.48], "In21": [9.42, 7.43, 0.89], "In22": [0.25, 2.29, 8.01], "In23": [10.63, 9.72, 3.07], "In24": [7.03, 9.74, 2.78], "In25": [8.84, 0.07, 5.67], "In26": [7.78, 1.88, 2.81], "In27": [2.65, 11.22, 1.82], "In28": [6.36, 1.34, 10.68], "In29": [6.59, 5.05, 0.94], "O30": [7.24, 0.03, 4.24], "O31": [2.4, 2.44, 8.46], "O32": [6.36, 2.83, 1.26], "O33": [9.89, 6.07, 4.13], "O34": [5.69, 9.21, 1.35], "O35": [6.45, 10.56, 9.72], "O36": [4.61, 5.48, 9.2], "O37": [4.25, 0.77, 0.54], "O38": [7.52, 0.29, 1.38], "O39": [4.84, 8.38, 10.06], "O40": [3.23, 7.75, 5.34], "O41": [2.32, 6.85, 10.66], "O42": [8.4, 1.73, 9.76], "O43": [2.53, 4.11, 10.57], "O44": [-0.14, 0.96, 6.41], "O45": [4.26, 1.05, 6.19], "O46": [8.71, 8.5, 2.8], "O47": [10.74, 3.49, 9.83], "O48": [7.59, 7.55, 8.59], "O49": [2.96, 8.03, 8.11], "O50": [9.97, 6.67, 9.68], "O51": [7.92, 4.44, 10.33], "O52": [2.38, 10.36, 5.8], "O53": [7.41, 1.24, 6.77], "O54": [4.79, 6.08, 1.21], "O55": [9.07, 9.21, 10.45], "O56": [1.63, 5.49, 5.31], "O57": [1.62, 2.02, 1.53], "O58": [10.26, 9.62, 5.09], "O59": [10.41, 0.04, 1.59], "O60": [4.02, 0.57, 3.37], "O61": [1.85, 5.41, 2.53], "O62": [0.33, 8.14, 1.71], "O63": [2.05, 2.44, 4.96], "O64": [2.31, 9.88, 11.06], "O65": [9.35, 2.55, 1.52], "O66": [4.03, 3.65, 2.54], "O67": [5.84, 9.59, 6.77], "O68": [3.09, 8.12, 2.42], "O69": [3.36, 10.88, 8.65], "O70": [6.24, 2.58, 4.07], "O71": [5.53, 6.85, 6.8], "O72": [7.85, 7.39, 5.49], "O73": [10.42, 3.55, 6.54], "O74": [10.58, 7.14, 6.85], "O75": [5.79, 7.75, 3.66], "O76": [4.19, 3.95, 7.16], "O77": [1.3, 11.23, 3.43], "O78": [8.48, 9.68, 7.24], "O79": [10.24, 5.44, 1.14], "O80": [9.61, 1.44, 4.08], "O81": [7.25, 4.56, 7.67], "O82": [7.41, 6.98, 0.69], "O83": [0.5, 0.83, 9.68], "O84": [4.46, 5.23, 4.71], "O85": [0.61, 9.52, 8.22], "O86": [7.01, 5.08, 3.0], "O87": [1.76, 5.32, 8.25], "O88": [5.48, 2.07, 8.86], "O89": [0.21, 3.41, 3.37], "Zn90": [6.93, 10.81, 7.91], "Zn91": [4.45, 10.25, 10.31], "Zn92": [3.23, 5.01, 1.14], "Zn93": [7.74, 6.73, 3.68], "Zn94": [10.51, 5.32, 5.87], "Zn95": [1.59, 2.38, 10.54], "Zn96": [7.19, 2.69, 8.01], "Zn97": [9.67, 7.8, 5.23], "Zn98": [2.2, 3.36, 3.05], "Zn99": [2.99, 4.13, 5.66], "Zn100": [5.96, 1.13, 5.34], "Zn101": [0.63, 10.22, 6.4], "Zn102": [4.82, 1.91, 2.2], "Zn103": [8.26, 5.74, 8.96], "Zn104": [2.43, 6.71, 3.83], "Mn105": [4.9, 6.99, 5.09]}}, "gap_in_hse06_ev": 2.77, "gap_in_r2scan_ev": 1.54, "levels": [{"charges": "+2/+1", "above_valence_edge_in_hse06_ev": 0.61, "below_conduction_edge_in_hse06_ev": 2.16, "above_valence_edge_in_r2scan_ev": 0.17}, {"charges": "+1/0", "above_valence_edge_in_hse06_ev": 1.68, "below_conduction_edge_in_hse06_ev": 1.09, "above_valence_edge_in_r2scan_ev": 1.25}, {"charges": "0/−1", "above_valence_edge_in_hse06_ev": 2.81, "below_conduction_edge_in_hse06_ev": -0.04, "above_valence_edge_in_r2scan_ev": 2.23, "notes_on_hse06": ["Here it lies above the conduction edge, so charge −1 is at best metastable."]}], "vertical_levels": [{"from_charge": "+2", "to_charge": "+1", "above_valence_edge_in_hse06_ev": 2.35, "below_conduction_edge_in_hse06_ev": 0.42}, {"from_charge": "+1", "to_charge": "0", "above_valence_edge_in_hse06_ev": 3.03, "below_conduction_edge_in_hse06_ev": -0.26, "notes_on_hse06": ["Here it lies within the conduction band."]}, {"from_charge": "0", "to_charge": "+1", "above_valence_edge_in_hse06_ev": 0.26, "below_conduction_edge_in_hse06_ev": 2.5}, {"from_charge": "−1", "to_charge": "0", "above_valence_edge_in_hse06_ev": 0.95, "below_conduction_edge_in_hse06_ev": 1.82}], "u_by_charge_in_hse06_ev": {"+1": 1.07, "0": 1.13}, "states_in_hse06": [{"charge": "+2", "unpaired_electrons": 2, "carriers": "on or beside the defect", "lowest_of_the_charges_tried_at_fermi_levels": "below 0.61 eV", "formation_energy_in_r2scan_ev": -1.11, "correction_included_in_hse06_ev": 0.55, "bonds_of_the_added_Mn": "O at 1.64, O at 1.72, O at 1.76, O at 1.82, O at 1.87 Å", "atoms_with_most_spin": [{"atom": "Mn105", "spin": 2.03}], "other_minima": [{"uncorrected_energy_over_this_in_hse06_ev": -0.12, "unpaired_electrons": 4, "carriers": "some trapped elsewhere in the film"}, {"uncorrected_energy_over_this_in_hse06_ev": 0.28, "unpaired_electrons": 2}], "unpaired_electrons_tried_in_either_method": [0, 2, 4], "starts": {"HSE06": 3, "r²SCAN": 23}, "largest_force_ev_per_angstrom": 0.041, "relaxed_positions_of_atoms_that_moved_over_0.15_angstrom": {"Ga2": [5.88, 4.32, 3.98], "Ga3": [10.75, 1.83, 2.33], "Ga5": [2.85, 0.56, 4.74], "Ga6": [6.97, 8.56, 7.31], "Ga7": [9.03, 3.12, 10.66], "Ga10": [5.5, 5.4, 7.42], "Ga13": [3.97, 1.37, 7.87], "In15": [0.66, 5.27, 10.11], "In16": [9.09, 0.1, 11.1], "In18": [6.85, 8.55, 10.58], "In19": [1.47, 6.73, 6.94], "In21": [9.54, 7.45, 0.8], "In25": [8.9, 0.11, 5.82], "In26": [7.88, 1.83, 2.99], "In28": [6.11, 1.38, 10.82], "In29": [6.51, 4.91, 0.96], "O30": [7.3, -0.04, 4.41], "O31": [2.53, 2.45, 8.35], "O32": [5.94, 2.85, 1.34], "O35": [6.42, 10.56, 9.98], "O37": [3.87, 0.87, 0.17], "O38": [7.37, 0.34, 1.61], "O40": [4.45, 8.22, 5.03], "O42": [8.23, 1.58, 9.95], "O46": [8.79, 8.55, 2.93], "O47": [10.45, 3.56, 9.63], "O48": [7.62, 7.63, 8.79], "O49": [2.89, 7.84, 7.88], "O51": [7.76, 4.37, 10.29], "O52": [2.45, 10.14, 5.75], "O53": [7.52, 1.37, 6.84], "O54": [4.77, 5.95, 1.3], "O56": [2.16, 5.77, 5.27], "O63": [2.02, 2.31, 4.86], "O66": [4.09, 3.86, 3.64], "O67": [5.81, 9.97, 7.16], "O68": [3.13, 7.96, 2.42], "O69": [3.3, 10.78, 8.55], "O70": [6.41, 2.56, 4.24], "O71": [5.53, 7.24, 7.06], "O72": [7.39, 7.95, 5.55], "O74": [10.27, 7.05, 6.74], "O75": [6.17, 7.45, 3.43], "O76": [4.22, 4.09, 7.02], "O77": [1.52, 10.93, 3.4], "O78": [8.48, 9.81, 7.46], "O81": [7.22, 4.75, 7.61], "O82": [7.5, 6.91, 0.89], "O83": [0.74, 0.94, 9.72], "O84": [5.63, 5.59, 5.28], "O86": [7.25, 4.83, 2.91], "O87": [1.62, 5.19, 8.24], "O88": [5.52, 1.9, 8.76], "Zn90": [6.99, 11.2, 8.26], "Zn91": [4.4, 10.22, 10.16], "Zn92": [3.06, 5.24, 0.9], "Zn93": [7.95, 6.64, 3.02], "Zn94": [10.02, 5.25, 5.89], "Zn95": [2.26, 2.1, 10.54], "Zn96": [7.0, 2.9, 7.88], "Zn97": [9.4, 7.87, 5.07], "Zn99": [3.13, 3.98, 5.46], "Zn100": [6.02, 1.0, 5.51], "Zn102": [4.87, 2.18, 2.8], "Zn104": [2.57, 6.66, 3.7], "Mn105": [5.8, 7.3, 5.21]}}, {"charge": "+1", "unpaired_electrons": 3, "carriers": "on or beside the defect", "lowest_of_the_charges_tried_at_fermi_levels": "above 0.61 eV and below 1.68 eV", "formation_energy_in_r2scan_ev": -0.94, "correction_included_in_hse06_ev": 0.16, "bonds_of_the_added_Mn": "O at 1.76, O at 1.77, O at 1.83, O at 1.86, O at 1.98 Å", "atoms_with_most_spin": [{"atom": "Mn105", "spin": 2.82}], "unpaired_electrons_tried_in_either_method": [1, 3], "starts": {"HSE06": 1, "r²SCAN": 17}, "largest_force_ev_per_angstrom": 0.011, "relaxed_positions_of_atoms_that_moved_over_0.15_angstrom": {"Ga2": [5.89, 4.3, 4.0], "Ga3": [10.78, 1.87, 2.32], "Ga5": [2.87, 0.57, 4.74], "Ga6": [7.06, 8.39, 7.11], "Ga10": [5.49, 5.31, 7.36], "In15": [0.65, 5.29, 10.12], "In17": [3.92, 9.29, 6.84], "In19": [1.59, 6.78, 6.99], "In26": [7.89, 1.79, 2.89], "In28": [6.22, 1.35, 10.79], "O32": [6.01, 2.86, 1.33], "O37": [3.95, 0.86, 0.23], "O40": [3.91, 7.7, 5.1], "O42": [8.24, 1.67, 9.88], "O47": [10.51, 3.53, 9.69], "O49": [2.94, 7.88, 7.97], "O52": [2.47, 10.16, 5.75], "O56": [1.82, 5.62, 5.3], "O63": [2.02, 2.28, 4.87], "O66": [4.09, 3.81, 3.64], "O67": [5.87, 9.82, 6.83], "O69": [3.29, 10.78, 8.52], "O70": [6.46, 2.55, 4.17], "O71": [5.5, 7.2, 7.04], "O72": [7.53, 7.58, 5.48], "O73": [10.59, 3.52, 6.52], "O74": [10.4, 7.04, 6.83], "O75": [5.99, 7.71, 3.46], "O77": [1.52, 10.91, 3.39], "O83": [0.36, 0.69, 9.59], "O84": [5.57, 5.48, 5.34], "O85": [0.66, 9.34, 8.15], "O86": [7.19, 5.03, 2.98], "O87": [1.64, 5.2, 8.28], "O88": [5.47, 1.94, 8.8], "Zn90": [6.95, 11.02, 8.07], "Zn91": [4.37, 10.21, 10.14], "Zn92": [3.06, 5.34, 0.97], "Zn93": [7.89, 6.78, 3.39], "Zn95": [2.6, 2.19, 10.65], "Zn96": [7.06, 2.79, 7.97], "Zn97": [9.49, 7.81, 5.25], "Zn99": [3.05, 3.98, 5.47], "Zn100": [6.02, 1.01, 5.42], "Zn102": [4.89, 2.18, 2.74], "Zn104": [2.68, 6.74, 3.86], "Mn105": [5.6, 7.24, 5.19]}}, {"charge": "0", "unpaired_electrons": 4, "carriers": "on or beside the defect", "lowest_of_the_charges_tried_at_fermi_levels": "above 1.68 eV", "formation_energy_in_r2scan_ev": 0.32, "bonds_of_the_added_Mn": "O at 1.86, O at 1.88, O at 1.89, O at 2.03, O at 2.11 Å", "atoms_with_most_spin": [{"atom": "Mn105", "spin": 3.72}], "unpaired_electrons_tried_in_either_method": [0, 2, 4], "starts": {"HSE06": 1, "r²SCAN": 18}, "largest_force_ev_per_angstrom": 0.017, "relaxed_positions_of_atoms_that_moved_over_0.15_angstrom": {"Ga2": [5.87, 4.25, 4.09], "Ga3": [10.78, 1.85, 2.34], "Ga5": [2.84, 0.56, 4.72], "Ga6": [7.03, 8.33, 7.1], "Ga10": [5.5, 5.22, 7.34], "Ga13": [3.98, 1.6, 7.82], "In26": [7.89, 1.75, 2.88], "In28": [6.22, 1.35, 10.79], "In29": [6.52, 5.01, 1.08], "O32": [6.05, 2.84, 1.35], "O36": [4.51, 5.46, 9.0], "O37": [3.95, 0.88, 0.26], "O40": [3.58, 7.63, 5.29], "O42": [8.25, 1.7, 9.87], "O47": [10.49, 3.59, 9.67], "O51": [7.78, 4.45, 10.43], "O52": [2.4, 10.2, 5.76], "O56": [1.85, 5.44, 5.27], "O59": [10.34, 0.15, 1.67], "O63": [2.0, 2.25, 4.88], "O66": [4.08, 3.74, 3.59], "O67": [5.86, 9.78, 6.82], "O70": [6.46, 2.51, 4.17], "O71": [5.47, 7.15, 7.12], "O72": [7.53, 7.52, 5.48], "O75": [5.86, 7.81, 3.5], "O76": [4.11, 3.72, 7.16], "O77": [1.5, 10.9, 3.37], "O83": [0.35, 0.75, 9.66], "O84": [5.36, 5.28, 5.44], "Zn90": [6.93, 10.97, 8.05], "Zn91": [4.37, 10.24, 10.12], "Zn92": [3.03, 5.35, 0.95], "Zn93": [7.79, 6.82, 3.53], "Zn95": [2.55, 2.19, 10.66], "Zn97": [9.51, 7.77, 5.3], "Zn99": [3.16, 3.93, 5.48], "Zn100": [6.02, 0.99, 5.42], "Zn102": [4.89, 2.14, 2.72], "Zn104": [2.67, 6.72, 3.83], "Mn105": [5.45, 7.3, 5.26]}}, {"charge": "−1", "unpaired_electrons": 5, "carriers": "on or beside the defect", "formation_energy_in_r2scan_ev": 2.54, "correction_included_in_hse06_ev": 0.11, "bonds_of_the_added_Mn": "O at 2.00, O at 2.00, O at 2.04, O at 2.08 Å", "atoms_with_most_spin": [{"atom": "Mn105", "spin": 4.57}], "other_minima": [{"uncorrected_energy_over_this_in_hse06_ev": 0.74, "unpaired_electrons": 3, "carriers": "some away from the defect"}], "unpaired_electrons_tried_in_either_method": [1, 3, 5], "starts": {"HSE06": 2, "r²SCAN": 19}, "largest_force_ev_per_angstrom": 0.019, "relaxed_positions_of_atoms_that_moved_over_0.15_angstrom": {"In17": [3.81, 9.28, 6.96], "O34": [5.66, 9.27, 1.21], "O39": [4.9, 8.36, 9.89], "O40": [3.1, 7.75, 5.46], "O45": [4.28, 1.22, 6.14], "O49": [2.81, 8.0, 8.23], "O52": [2.46, 10.46, 6.0], "O71": [5.44, 6.96, 7.0], "O75": [5.96, 7.92, 3.46], "O77": [1.47, 10.95, 3.46], "Zn96": [7.04, 2.75, 7.83], "Zn104": [2.6, 6.58, 3.94], "Mn105": [5.04, 7.14, 5.05]}}]}